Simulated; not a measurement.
{"step": "CHC* → C2* + H*", "face": "Al₃Ta(110)", "about": "Part of a network of reactions for the thermal atomic layer deposition of Al3Ta on itself. The slab was cut from the crystal at rev-vdW-DF2's lattice (a = 3.846, c = 8.550 Å), and is 8.1 Å thick, with its lowest 57% of atoms held and Al outermost. In rev-vdW-DF2 it had the lowest surface energy of 23 endings of 9 low-index faces that aren't polar, each in its smallest cell, at chemical potentials midway between those of the film's equilibria with its two neighbouring solids. In rev-vdW-DF2's tests of this slab with Cl, CO and an adatom, a finer k-mesh than the energies' moved an energy of adsorption by up to 0.01 eV (0.7%), a wider cell (where the site was the same) by 0.01 eV (0.6%), and more held layers by 0.04 eV (2.3%), where the percentages are of those energies' mean size.", "method": "Plane-wave PAW DFT in our DFT code. rev-vdW-DF2 made the structures and vibrations, from starts that learned potentials proposed, and r²SCAN+rVV10, optB88-vdW and RPBE are single points on those structures. optB88-vdW is close kin to rev-vdW-DF2, so their agreement shows little, and RPBE has no dispersion, so it binds large fragments too weakly. A star marks what is adsorbed. Each fragment is alone in its cell on a clean face, where a film that grows is crowded and rough. Energies are electronic, with no zero-point energy unless they say so. The slab is Al66Ta18, with its lowest 48 atoms held, in a cell of 1.40 nm² by 22.5 Å, with a dipole correction. Its k-mesh is 2×2 shifted for structures and 3×3 for energies, which are extrapolated from a Gaussian smearing of 0.2 eV. Each energy had a search for lower electronic states. rev-vdW-DF2's also tested for a magnet, and the other methods have spin only where it found one. Wavenumbers are with the slab held still, so by the reduced mass the stretch of a bond to one of its atoms is too low, by up to about half where that atom is much the lighter. Reactants and products are each at their lowest found, and apart, from runs that aren't among those timed here. Atoms count as bonded within 1.22 times the sum of their covalent radii plus 0.1 Å, and hollows of different stacking aren't told apart.", "search": "The learned potential PET-MAD began 18 scans and 40 guesses with the bonds half made, and refined the lowest, which it also tried at 24 other places. Another learned potential climbed from 32 copies of the lowest tops. DFT tried 1 of the lowest paths, and a lower one may exist. Moves between sites and conformers are taken to be faster than the step. One calculator jumped between all these structures, which is the likely cause of any warning on its trajectory's energy.", "known_errors": ["Against 15 barriers of small molecules on Ru, Rh, Ir and NiAl, derived from measurements (three are those of functionals that match molecular beams, one of them RPBE), the mean absolute error was 0.41 eV (46% of the mean size) in rev-vdW-DF2, 0.50 (55%) in r²SCAN+rVV10, 0.35 (39%) in optB88-vdW and 0.16 (18%) in RPBE. On average rev-vdW-DF2 put the 7 from the gas 0.56 eV (77%) too low, the 5 splittings on the surface 0.29 eV (31%) too low and the 3 recombinations 0.28 eV (22%) too high. In rev-vdW-DF2, 29 differences between them of over 0.2 eV (0.87 on average) were 58% off, and 86% had the right sign. So rev-vdW-DF2 missed our pass mark (0.2 eV and 25%, with differences under 50% off and 85% right in sign). RPBE met it. Trends between faces are barely tested. No measured case had a halogen, a precursor or a large ligand, or was on Mo or a silicide.", "A random 162 steps were searched again on PET-MAD alone, about three times as hard and from another seed. In rev-vdW-DF2 its top was over 0.1 eV lower (about 14% of a typical barrier) in 24, and that much higher in 11. Only 10 of the lower ones were converged saddles that lead to the products, and those were at most 0.5 eV lower.", "As a test of the program alone, VASP made r²SCAN+rVV10 single points on the same structures for 1099 steps of smaller fragments without spin. Its barriers differed from our DFT code's by a mean 0.004 eV (0.6% of their mean size), and by at most 0.03."], "outcome": "The top is a saddle that was converged on DFT's forces, with a negative curvature along its mode. DFT relaxations from its two sides gave the structures before and after it. Those could stop at 0.05 eV/Å, so either may be a shelf and no true minimum.", "top_above_the_reactants_eV": {"rev-vdW-DF2": 0.96, "r²SCAN+rVV10": 1.05, "optB88-vdW": 0.93, "RPBE": 1.05, "range": "0.12 eV, 12% of their mean size (0.12 eV without RPBE)"}, "reaction_energy_eV": {"rev-vdW-DF2": 0.76, "r²SCAN+rVV10": 0.9, "optB88-vdW": 0.74, "RPBE": 0.83, "range": "0.16 eV, 20% of their mean size (0.16 eV without RPBE)", "signs": "agree"}, "rates": {"about": "By transition-state theory, at kT/h over the highest in free energy of the top and the two sides, with no tunnelling, diffusion or count of equivalent paths. Where two fragments meet, a constant is per site, and is to be multiplied by both coverages. The adsorbate's atoms vibrate harmonically on a rigid slab, with imaginary modes and those under 50 cm⁻¹ raised to that, which understates the entropy of what is loosely bound.", "°C": [200, 300, 400], "forward": {"rev-vdW-DF2_zero_point_change_to_the_top_eV": -0.15, "rev-vdW-DF2_prefactor_over_the_top_at_300_°C_per_s": "1.2e+13", "log10_rate_constant_per_s": {"rev-vdW-DF2": [4.4, 6.0, 7.1], "r²SCAN+rVV10": [3.4, 5.2, 6.4], "optB88-vdW": [4.7, 6.2, 7.3], "RPBE": [3.5, 5.2, 6.5], "range": [1.3, 1.0, 0.9], "range_without_RPBE": [1.3, 1.0, 0.9]}}, "backward": {"rev-vdW-DF2_zero_point_change_to_the_top_eV": -0.01, "rev-vdW-DF2_prefactor_over_the_top_at_300_°C_per_s": "8.6e+12", "log10_rate_constant_per_s": {"rev-vdW-DF2": [10.8, 11.2, 11.5], "r²SCAN+rVV10": [11.3, 11.7, 11.9], "optB88-vdW": [10.9, 11.3, 11.5], "RPBE": [10.6, 11.1, 11.4], "range": [0.7, 0.6, 0.5], "range_without_RPBE": [0.5, 0.5, 0.4]}}}, "in_rev-vdW-DF2": {"apart": {"CHC*": "C to 2 Al and 1 Ta; C to 2 Al", "C2*": "C to 2 Al and 1 Ta (×2)", "H*": "H to 2 Al"}, "along_the_path": {"before": {"eV_against_the_top_on_the_structures_mesh": -0.83, "parting_C2–H3_Å": 1.12, "bonded": "C to 2 Al and 1 Ta (×2)"}, "top": {"eV_against_the_top_on_the_structures_mesh": 0.0, "parting_C2–H3_Å": 1.82, "bonded": "C to 2 Al and 1 Ta; C to 1 Al and 1 Ta; H to 1 Al"}, "after": {"eV_against_the_top_on_the_structures_mesh": -0.32, "parting_C2–H3_Å": 2.59, "bonded": "C to 2 Al and 1 Ta; C to 1 Al and 1 Ta; H to 2 Al"}}, "at_the_top": {"bonds_to_the_slab_Å": {"C1–Al(s)": [2.01, 2.02], "C1–Ta(s)": [2.39], "C2–Al(s)": [2.01], "C2–Ta(s)": [2.39], "H3–Al(s)": [1.68]}, "own_bonds_Å": {"C1–C2": 1.35}, "bader_charge_e": -2.84, "bader_charges_e": {"C1": -1.42, "C2": -0.89, "H3": -0.54}, "work_function_eV": {"clean": 4.01, "with_it": 4.33}, "d_band_centre_of_the_bonded_atoms_when_clean_eV": 0.47, "largest_move_of_a_slab_atom_Å": 0.23, "wavenumbers_cm-1": "680i 266 355 403 427 451 622 1334 1489", "structure_Å": "C1 0.00 0.00 0.89; C2 0.35 -1.30 0.99; H3 -0.98 -2.38 1.61; Ta(s) -0.05 -0.88 -1.33; Al(s) -1.44 1.16 0.12; Al(s) 1.40 1.22 0.09; Al(s) 1.32 -2.85 0.15; Al(s) -1.50 -2.98 0.13"}}, "run_times": ["a search for a fragment's poses with the learned potential PET-MAD (87 atoms): 129 s on 16 vCPUs (AMD EPYC).", "a search for a step's saddles with the learned potential PET-MAD (87 atoms): 510 s on 16 vCPUs (AMD EPYC).", "rev-vdW-DF2 search for a saddle and its ends in our DFT code, with the learned potential PET-MAD choosing the steps (87 atoms): 544 s on 16 vCPUs (Intel Xeon).", "rev-vdW-DF2 relaxation of a slab in our DFT code (84 atoms): 35 s on 16 vCPUs (AMD EPYC).", "rev-vdW-DF2 single point on a slab in our DFT code, with a search for lower electronic states, 3 runs (84 to 87 atoms): 15 to 457 s each on 16 vCPUs (AMD EPYC, Intel Xeon).", "r²SCAN+rVV10 single point on a slab in our DFT code, with a search for lower electronic states, 2 runs (84 to 87 atoms): 89 to 165 s each on 16 vCPUs (AMD EPYC, Intel Xeon).", "optB88-vdW single point on a slab in our DFT code, with a search for lower electronic states, 2 runs (84 to 87 atoms): 43 to 64 s each on 16 vCPUs (AMD EPYC, Intel Xeon).", "RPBE single point on a slab in our DFT code, with a search for lower electronic states, 2 runs (84 to 87 atoms): 25 to 49 s each on 16 vCPUs (AMD EPYC, Intel Xeon).", "searches for saddles and their ends with a learned potential, and not DFT (87 atoms): 5 s on one shared H100.", "rev-vdW-DF2 force constants of an adsorbate by finite differences in our DFT code (87 atoms): 364 s on 16 vCPUs (Intel Xeon)."]}